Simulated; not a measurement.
{"formula": "Ta2O5", "space_group": "C2/c", "property": "point defect", "of": {"defect": "Ru on Ta's site"}, "method": {"name": "r²SCAN supercell at one k-point, searched from several starting structures in PBEsol, relaxed in VASP, given its energies by single points in our DFT code, corrected for its size, and set against HSE06's band edges, with VASP's changes of energy in a larger supercell of 168 atoms", "program": "VASP 6.6.1 for the supercells' structures, with our DFT code for their energies, our DFT code for the band edges and the permittivity, and pydefect 0.10.1 for the correction", "known_error": "Twenty-nine levels of Ti to Cu, nearly all in tetrahedral semiconductors, were 0.2 eV from measured ones on average, but both in gaps of over 3.5 eV were 0.8 too high; formation energies were 0.5 eV off for Schottky and Frenkel pairs, nearly all in halides, and a like calculation of neutral oxygen vacancies was 0.8 eV off; those tests had no larger supercell and no 4d or 5d guest. All those tests but the oxygen vacancies' had VASP's energies for the supercells, and not our DFT code's. The cells weren't relaxed again in our DFT code, which would usually change the energies only slightly. A capture's relaxation and emission peak are more sensitive to that."}, "notes": ["Charges from +3 to −3 were calculated, in a supercell of 70 atoms whose images lie 9.7 Å apart. There, at one mean-value k-point, away from Γ, VASP relaxed 77 defect structures with PBEsol, and then, with r²SCAN, the best at each charge that the defect held. A relaxation stops, often at its first step in the second functional, once it is predicted to gain under 4 meV more in the first or 8 meV in the second, and that gain is counted. One that runs out of steps may have up to 50 meV left. The size correction (after Kumagai and Oba) uses a static permittivity of 20 to 47 by axis.", "Where Ru has a partly filled d or f shell, its levels are less sure, since r²SCAN misplaces such a shell.", "The remaining notes are on the crystal's structure and ground state.", "In a wide-gap oxide of Ti, V, Nb, Ta, Mo or W, the gap in r²SCAN is typically 0 to 15% below the measured edge of absorption, by our tests."], "structure": {"cell": {"a": 12.82, "b": 4.867, "c": 5.534, "beta": 103.83}, "sites": [["Ta", "8f", 0.1403, 0.2463, 0.2653], ["O", "4e", 0, 0.1032, 0.25], ["O", "8f", 0.1103, 0.4452, 0.975], ["O", "8f", 0.2049, 0.0707, 0.6276]], "relaxed_in": "r²SCAN", "starting_structure": "a calculated one from the Open Quantum Materials Database"}, "values": {"host_band_gap_eV": 4.69, "stable_charges": null, "transition_levels": [{"charges": "+3/+2", "above_valence_band_eV": null, "below_conduction_band_eV": null}, {"charges": "+2/+1", "above_valence_band_eV": null, "below_conduction_band_eV": null}, {"charges": "+1/0", "above_valence_band_eV": null, "below_conduction_band_eV": null}, {"charges": "0/-1", "above_valence_band_eV": 2.62, "below_conduction_band_eV": 2.08}, {"charges": "-1/-2", "above_valence_band_eV": 3.2, "below_conduction_band_eV": 1.5}, {"charges": "-2/-3", "above_valence_band_eV": 3.75, "below_conduction_band_eV": 0.95}], "formation_energy_with_fermi_level_at_valence_band_top_eV": {"+3": null, "+2": null, "+1": null, "0": 1.08, "-1": 3.7, "-2": 6.89, "-3": 10.64}, "formation_energy_with_fermi_level_in_mid_gap_eV": 1.08, "growth_for_these_energies": {"favours_the_defect": "most", "chemical_potentials_from_elements_at_0_K_eV": {"Ru": -1.38, "Ta": -8.07}, "in_equilibrium_with": ["O₂ gas at 1000 K and 1 bar", "solid RuO₂ from the Materials Project"]}, "unpaired_electrons": {"+3": 0, "+2": 1, "+1": 2, "0": 3, "-1": 2, "-2": 1, "-3": 0}, "capture_of_a_carrier": {"charge_before": -1, "captures": "hole", "zero_phonon_line_eV": 2.61, "relaxation_energy_eV": 0.65, "mean_phonon_energy_meV": 88, "huang_rhys_factor": null, "classical_barrier_to_nonradiative_capture_eV": null, "emission_peak_if_radiative_eV": 1.96, "emission_width_at_300_K_eV": 0.58}}, "ground_state": {"method": "r²SCAN", "program": "our DFT code", "energy_above_hull_meV_per_atom": 0, "magnetic_order": "none"}, "notes_on_the_results": {"notes": ["Aligned by the mean electrostatic potential, HSE06's valence-band top lies 0.72 eV below r²SCAN's, and its conduction-band bottom 0.33 eV above r²SCAN's, whose gap is 3.64 eV with the supercell's settings. These values leave out spin–orbit coupling, which narrows the ground state's gap by 0.04 eV. Unless it is said below, a deep level stays put while those edges move, so its depth changes by that edge's shift.", "The formation energies and levels are from single points in our DFT code with r²SCAN, at the same k-point, on the structures that VASP relaxed: the perfect cell's and the defect's at charges of +3, +2, +1, 0, −1, −2 and −3. The elements' energies are our DFT code's too, as the chemical potentials are. The structures, the spins, the orbitals that decide which states count, the changes in the larger supercell and the relaxation that follows a capture are VASP's. So are r²SCAN's own gap and band edges above, and the energy by which the perfect crystal traps a carrier, which therefore compares only roughly with the energies here.", "With r²SCAN, VASP also relaxed the states that are stable or nearly so in a larger supercell, of 168 atoms whose images lie 12.8 Å apart, and corrected them likewise. That changed their energies by +0.23 eV at +3, +0.13 eV at +2, 0.00 eV at +1, 0.00 eV at 0, +0.05 eV at −1, +0.11 eV at −2 and +0.22 eV at −3. The results include those changes, while the structures, the relaxation that follows a capture and any other state's energy are the first cell's. Counting from the valence-band top, the first cell alone gave (+3/+2) at 0.97 eV; (+2/+1) at 1.24 eV; (+1/0) at 1.39 eV; (0/−1) at 2.57 eV; (−1/−2) at 3.14 eV; (−2/−3) at 3.63 eV. Not all of that is settled. A still larger cell might move (+2/+1) and (−2/−3) by up to as much again, either way.", "At a charge of −3, it has 6 O at 1.97 to 2.12 Å, where Ta had 6 O at 1.84 to 2.15 Å, and lies 0.3 Å off the site. At a charge of −2, with one unpaired electron and 82% of the atoms' spin on one Ru, it has 6 O at 1.94 to 2.10 Å, where Ta had 6 O at 1.84 to 2.15 Å. At a charge of −1, with two unpaired electrons and 75% of the atoms' spin on one Ru, it has 6 O at 1.84 to 2.08 Å, where Ta had 6 O at 1.84 to 2.15 Å. At a charge of 0, with three unpaired electrons and 69% of the atoms' spin on one Ru, it has 6 O at 1.83 to 2.07 Å, where Ta had 6 O at 1.84 to 2.15 Å. At a charge of +1, with two unpaired electrons and 67% of the atoms' spin on one Ru, it has 6 O at 1.77 to 2.03 Å, where Ta had 6 O at 1.84 to 2.15 Å.", "At a charge of −1 the defect can capture a hole from the valence-band top, which frees 2.61 eV. The atoms then move, by 1.2 amu^½ Å in mass-weighted distance, and give 0.65 eV to phonons, so the emission peaks at 1.96 eV. Of that relaxation, 0.31 eV is the correction for the cell's size, mostly for the ions' polarisation beyond it. The motion and its forces are only those within the cell. By the forces that set off that motion, the phonons' mean energy is 88 meV. That makes the band 0.56 eV wide at half its height in the cold, and 0.58 eV at 300 K. The classical barrier to capture and the Huang–Rhys factor are too sensitive to the small forces that were left on the initial structure to be given. Any error in HSE06's gap passes into these energies. Stiff modes rule the phonons' mean energy, so a Huang–Rhys factor made from it would be a lower bound. This isn't the light of a transition within Ru's own d or f shells, which wasn't calculated. The hole is taken from its band's edge, though by this method it first traps itself in this crystal, by 0.51 eV, which would lower the zero-phonon line by as much. In our tests in GaN, this method's emission peaks were 0.15 to 0.9 eV too low.", "This method gives each carrier all of its band edge's move from r²SCAN to HSE06, or none of it, though a carrier may really take a part. Carriers that several atoms near the defect share, or that spread widely only in the larger supercell, are given none, which may leave the calculated state too low at a charge of +3, +2 and +1. So the energy at a charge of +3, +2 or +1 turns on that, and isn't settled. That leaves the list of stable charges and the levels (+3/+2), (+2/+1) and (+1/0) unsettled.", "These numbers aren't settled, and are only for information. The charges that came out stable are +3, +2, +1, 0, −1, −2 and −3. With the Fermi level at the valence-band top, the formation energy came out at −2.29 eV at a charge of +3, −1.42 eV at +2 and −0.31 eV at +1. Counted from the valence-band top, the runs put the level (+3/+2) at 0.87 eV, the level (+2/+1) at 1.11 eV and the level (+1/0) at 1.39 eV.", "O₂ is taken as no richer than at 1000 K and 1 bar, and all else is at 0 K. With the Fermi level less than 1.25 eV below the conduction-band bottom its energy is below zero, so it would form until it had pushed the Fermi level back.", "Its structure at a charge of +3 and +2 isn't described here, and may differ by bonds that are broken or made. No charge more positive than +3 was calculated, though it may reach one, so a level may be missing, and the formation energy too high. Each charge's spin was chosen at a k-point that splits degenerate levels, and in PBEsol unless another came close there, so a higher one may be the true one. Only the nearest neighbours are listed, so longer bonds may be left out. In such a compound of Ta, HSE06's gap may be too wide as well as too narrow, and the levels' depths err with it. The edges' error also passes into the formation energies of charged states, and of those with a shallow or localised carrier."]}, "run_times": {"this_property": ["Our DFT code, r²SCAN single point, 9 runs: from 4 s (14 atoms, 60 k-points) to 52 s (70 atoms, 1 k-point, spin-polarised, charged cell) on 4 vCPUs, summing to 4.2 min.", "Our DFT code, HSE06 single point with band energies (14 atoms, 36 k-points, bands at 7 k-points): 61 s on 16 vCPUs (AMD EPYC).", "Our DFT code, r²SCAN single point with band energies (14 atoms, 120 k-points, bands at 4 k-points): 8 s on 4 vCPUs (AMD EPYC).", "Our DFT code, r²SCAN DFPT Γ-point phonons, permittivity and Born charges with their ground state (14 atoms, 60 k-points, further k-points of its own for the field's response): 23 s on 16 vCPUs (AMD EPYC).", "pydefect, finite-size charge corrections, 87 runs: 2 to 4 s each on 4 vCPUs, summing to 3.3 min.", "Its runs, timed or not, include those on the perfect crystal, and any on an element, but not those behind its hull of competing phases."]}}